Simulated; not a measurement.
{"formula": "Li2UNbO6", "space_group": "P2_1/c", "property": "refractive index and optical absorption", "method": {"name": "r²SCAN+U by independent particles, moved to HSE06's gap, without excitons, local fields, phonons or spin–orbit coupling", "program": "dft", "known_error": "We have no test on magnets, and in our tests on 54 other crystals with direct gaps over 1.2 eV, it missed the refractive index measured below the gap by 3% on average."}, "notes": ["In a magnet one shift for all transitions is crude, and those within an ion's own shell, which colour many such crystals, are missing. With uranium, spin–orbit coupling could lower the edge by anything from almost nothing to about 1.2 eV, and no value from this spectrum is corrected for that. If p, d or f levels of uranium form a band edge, spin–orbit coupling mixes them, which can brighten a weak or forbidden transition, though not one that parity forbids. r²SCAN+U misplaces the f levels of uranium, so the transitions from or to them are unreliable.", "Spin–orbit coupling, which is left out, splits a partly filled f shell, and may change the gap and this spectrum markedly.", "The onsets share the error of HSE06's gap. We have no test on such magnets, and in our tests on four magnetic dioxides of actinides HSE06 missed the measured gap by 0.3 eV on average.", "The remaining notes are on the crystal's structure and ground state.", "The ground state's moments on uranium are the spins alone, without the orbital moments that spin–orbit coupling brings. The real moments on uranium, and their order, may be quite different, or they may vanish.", "In our tests on UO₂, CeO₂ and CeF₃, the gap in r²SCAN+U was about 1 to 3 eV too narrow (against the measured gaps in Chen and Kaltsoyannis, J. Phys. Chem. C 126, 11426, 2022; Lukens et al., Chemical Science, 2023; and Itoh et al., Journal of Luminescence, 2009).", "With spin–orbit coupling a gap in r²SCAN+U is usually too narrow, so it needn't be nearer the real one than the gap without.", "r²SCAN+U can choose the wrong magnetic order, or give one to a crystal that really has none."], "caution": "The crystal's structure or ground state is in some doubt; see the notes after the results.", "values": {"refractive_index_at_long_wavelengths": 2.15, "electronic_permittivity": 4.63, "refractive_index_at_589_nm": 2.22, "refractive_index_at_589_nm_by_polarisation": {"at 8° from a": 2.2, "nearly perpendicular to the ab plane": 2.22, "along b": 2.23}, "birefringence_at_long_wavelengths": 0.032, "birefringence_at_589_nm": 0.037, "abbe_number": 24, "onset_of_direct_absorption_at_1_per_μm_eV": 4.67, "onset_above_band_gap_eV": 1.38, "onset_of_direct_absorption_at_10_per_μm_eV": 4.98, "direct_absorption_at_589_nm_per_μm": 0, "efficiency_of_an_ideal_solar_cell_0.5_μm_thick_by_direct_absorption_percent": 0.3}, "structure": {"cell": {"a": 5.311, "b": 5.639, "c": 9.45, "beta": 124.18}, "sites": [["Li", "4e", 0.2487, 0.0199, 0.7463], ["U", "2a", 0, 0, 0], ["Nb", "2d", 0.5, 0, 0.5], ["O", "4e", 0.1264, 0.6765, 0.937], ["O", "4e", 0.2679, 0.1972, 0.9345], ["O", "4e", 0.3892, 0.5373, 0.7613]], "relaxed_in": "r²SCAN+U (U = 1 eV on uranium)", "starting_structure": "a calculated one from the Alexandria database"}, "ground_state": {"method": "r²SCAN+U", "program": "dft", "energy_above_hull_meV_per_atom": 42, "magnetic_order": "antiferromagnetic"}, "notes_on_the_results": {"notes": ["Every transition is moved up by 1.20 eV, which makes the least direct gap 3.28 eV, as in HSE06. That is also its band gap.", "The transition across r²SCAN+U's least direct gap is forbidden or nearly so: its Kane energy 2|p|²/m is under 0.01 eV. The first transition at that point whose mean Kane energy is 1 eV or more lies 1.67 eV higher.", "Direct absorption that is under 1 per μm, but can still matter in a thick piece, begins at the least direct gap of 3.28 eV.", "The polarisations' onsets lie close together: their spread, from where one reaches 1 per μm to where all do, is 0.06 eV.", "Up to 10 eV, the mean ε₂, smoothed by 0.1 eV, has a peak of 8.4 at 6.1 eV.", "The remaining notes are on the crystal's structure and ground state.", "The ground state's band edges weren't searched for again with spin–orbit coupling, so its gap with that may be too wide."]}, "run_times": {"this_property": ["HSE06 single point with band energies (40 atoms, 16 k-points, bands at 1 k-point, spin-polarised): 14 min on 16 vCPUs (Intel Xeon).", "HSE06 single point with band energies (40 atoms, 16 k-points, bands at 1 k-point, spin-polarised): 6.2 min on 32 vCPUs (Intel Xeon).", "PBEsol+U single point, 2 runs (40 atoms, 9 k-points, spin-polarised): 26 to 27 s each on 4 vCPUs (Intel Xeon).", "PBEsol+U search for the lowest filling of the orbitals (40 atoms, 9 k-points, spin-polarised, light settings): 74 s on 4 vCPUs (Intel Xeon).", "r²SCAN+U single point with independent-particle optics, 2 runs (40 atoms, 96 k-points, spin-polarised): 2.2 min (1 k-point for the optics, 122 empty bands) and 41 min (175 empty bands, k·p interpolation between the k-points) on 16 vCPUs.", "Together these used 19 vCPU-hours."]}}